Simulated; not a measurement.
{"formula": "Sr2ScWO6", "space_group": "R-3", "property": "infrared spectrum", "method": {"name": "r²SCAN+U (U = 3 eV on W), from the harmonic vibrations at Γ and the Born charges, with those charges from Berry phases, and with the electronic permittivity in HSE06", "program": "dft", "known_error": "In our tests of r²SCAN on 200 measured infrared and Raman lines of 41 crystals, half of the frequencies were within 1.6% and nine in ten within 7%, soft ones worst, but no intensity was compared with a measurement; none of those tests was on a magnet."}, "notes": ["In our tests HSE06's electronic permittivity was 5% below the measured one in MnO, and 7 to 25% below PBEsol+U's in four oxides.", "By symmetry, the optical modes are 4Ag + 4Eg, seen in Raman spectra alone; and 5Au + 5Eu, seen in infrared spectra alone.", "Only a few kinds of bond are examined in naming a mode's motion, so it may also stretch others.", "The magnetic order has less symmetry than the atoms, and the modes are averaged over its domains, so any splitting that it causes is left out.", "The lines are at their harmonic, transverse frequencies. Stability away from Γ wasn't calculated. Intensities are areas, averaged over directions and for a mole of the formula as it's written. A relative one has the largest as 100, and is null where symmetry forbids the line. Brackets give the direction of the field that is absorbed. Only the main shares of the kinetic energy are given.", "The values leave out spin–orbit coupling.", "The remaining notes are on the crystal's structure and ground state.", "The gap in r²SCAN+U may be too narrow, but a U on Mo or W can also open a gap in a crystal that is really a metal.", "The magnetic orders were compared without spin–orbit coupling, which is strong on W, and can change which is lowest.", "r²SCAN+U can choose the wrong magnetic order, or give one to a crystal that really has none.", "A U can give moments to a compound with one d electron that really has none, as it does the metal SrVO₃, and VO₂, whose ions really pair.", "With a U, an order of the d orbitals can distort a crystal far more than it really does."], "caution": "Some of these results are doubtful; see the notes after them.", "structure": {"cell": {"a": 5.735, "c": 13.625}, "sites": [["Sr", "6c", 0, 0, 0.251], ["Sc", "3a", 0, 0, 0], ["W", "3b", 0, 0, 0.5], ["O", "18f", 0.0079, 0.4502, 0.2467]], "relaxed_in": "r²SCAN+U (U = 3 eV on W)", "starting_structure": "a calculated one, made by putting other elements into a structure from the Materials Project or the Crystallography Open Database and relaxing it with the learned potential PET-OMat"}, "values": {"infrared_active_lines": 10, "strongest_line_cm-1": 576, "its_intensity_km_per_mol": 2901, "total_intensity_km_per_mol": 12663, "highest_polar_longitudinal_frequency_cm-1": 733, "lines": [{"frequency_cm-1": 62, "symmetry": "Eg", "relative_intensity": null, "raman_active": true, "kinetic_energy": "O 87%"}, {"frequency_cm-1": 110, "symmetry": "Au (∥ c)", "relative_intensity": 18, "raman_active": false, "kinetic_energy": "Sr 62%, O 21%, W 16%"}, {"frequency_cm-1": 117, "symmetry": "Ag", "relative_intensity": null, "raman_active": true, "kinetic_energy": "Sr 99%"}, {"frequency_cm-1": 144, "symmetry": "Eu (⊥ c)", "relative_intensity": 10, "raman_active": false, "kinetic_energy": "Sr 61%, W 24%"}, {"frequency_cm-1": 151, "symmetry": "Eg", "relative_intensity": null, "raman_active": true, "kinetic_energy": "Sr 86%"}, {"frequency_cm-1": 210, "symmetry": "Ag", "relative_intensity": null, "raman_active": true, "kinetic_energy": "O 100%"}, {"frequency_cm-1": 238, "symmetry": "Eu (⊥ c)", "relative_intensity": 54, "raman_active": false, "kinetic_energy": "O 91%"}, {"frequency_cm-1": 246, "symmetry": "Au (∥ c)", "relative_intensity": 60, "raman_active": false, "kinetic_energy": "O 62%, W 31%"}, {"frequency_cm-1": 288, "symmetry": "Eu (⊥ c)", "relative_intensity": 98, "raman_active": false, "kinetic_energy": "O 62%, Sc 25%"}, {"frequency_cm-1": 299, "symmetry": "Au (∥ c)", "relative_intensity": 2, "raman_active": false, "kinetic_energy": "O 83%"}, {"frequency_cm-1": 331, "symmetry": "Au (∥ c)", "relative_intensity": 8, "raman_active": false, "kinetic_energy": "Sc 70%, O 17%"}, {"frequency_cm-1": 345, "symmetry": "Eu (⊥ c)", "relative_intensity": 28, "raman_active": false, "kinetic_energy": "Sc 59%, W 23%, O 17%"}, {"frequency_cm-1": 380, "symmetry": "Ag", "relative_intensity": null, "raman_active": true, "kinetic_energy": "O 99%"}, {"frequency_cm-1": 404, "symmetry": "Eg", "relative_intensity": null, "raman_active": true, "kinetic_energy": "O 99%", "motion": "stretches W–O"}, {"frequency_cm-1": 443, "symmetry": "Eg", "relative_intensity": null, "raman_active": true, "kinetic_energy": "O 100%"}, {"frequency_cm-1": 534, "symmetry": "Au (∥ c)", "relative_intensity": 59, "raman_active": false, "kinetic_energy": "O 98%", "motion": "stretches W–O and Sc–O"}, {"frequency_cm-1": 576, "symmetry": "Eu (⊥ c)", "relative_intensity": 100, "raman_active": false, "kinetic_energy": "O 98%", "motion": "stretches W–O and Sc–O"}, {"frequency_cm-1": 825, "symmetry": "Ag", "relative_intensity": null, "raman_active": true, "kinetic_energy": "O 100%", "motion": "stretches W–O and Sc–O"}]}, "ground_state": {"method": "r²SCAN+U", "program": "dft", "energy_above_hull_meV_per_atom": 0, "magnetic_order": "antiferromagnetic"}, "notes_on_the_results": {"notes": ["The second strongest line, at 288 cm⁻¹, is 98% as strong as the strongest, so a small error could make them change places.", "The Born charges, as means over directions and each element's atoms, are 2.52 for Sr, 4.92 for Sc, 6.32 for W and −2.71 for O. A line's dipole needn't follow from the mean Born charges, since their principal values run from −4.58 to −1.63 for O.", "The remaining notes are on the crystal's structure and ground state.", "The crystal's relaxation began in space group I4/m with 10 atoms in the primitive cell, and didn't keep that symmetry.", "The lowest calculated mixture of competing phases rests on the fitted energy of W, with which that metal's compounds are usually off by 0.1 eV for each of its atoms, and seldom by over 0.3. Alloys and other metal-rich compounds of W are left out in r²SCAN+U, and one of them might lower the mixture."]}, "run_times": {"this_property": ["r²SCAN+U finite-difference Γ-point phonons with their ground state (20 atoms, 108 k-points, spin-polarised): 26 min on 16 vCPUs (AMD EPYC).", "r²SCAN+U single point with Berry-phase polarisation, 31 runs (20 atoms, 196 k-points, spin-polarised): 33 to 92 s each on 16 vCPUs (AMD EPYC), summing to 33 min.", "HSE06 single point (20 atoms, 32 k-points, spin-polarised): 6.1 min on 16 vCPUs (AMD EPYC).", "HSE06 DFPT permittivity and Born charges with their ground state (20 atoms, 32 k-points, further k-points of its own for the field's response, spin-polarised): 62 min on 32 vCPUs (AMD EPYC).", "Together these used 50 vCPU-hours."]}}